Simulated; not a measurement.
{"formula": "Gd(IO3)3", "space_group": "P2_1/c", "property": "Mössbauer parameters", "of": {"nucleus": "155Gd"}, "method": {"name": "r²SCAN", "program": "dft", "known_error": "In our tests its isomer shifts missed 17 measured ones by 0.02 mm/s on average, of a range of 0.7."}, "notes": ["The parameters are for atoms at rest. Velocities are for the γ ray of 86.5 keV. The coupling is eQVzz, for the ground level's tabulated quadrupole moment Q of +1270 mb (Stone, IAEA, INDC(NDS)-0833, 2021).", "The isomer shift is against a source in SmPd₃, from the density at the nucleus by a straight line that is fitted to the measured shifts of 17 sites. Thirteen of those sites are in closely related silicides, and none is in an oxide. In our tests on three metals, Vzz was 0.4 to 1.6 times the measured one.", "Spin–orbit coupling is left out, which can move the gradients at and beside Gd and I. In our tests it moved some heavy elements' by next to nothing, and Bi's in Bi₂Se₃ by over half.", "The gradients are those of the magnetic state, whose order, uneven filling of the orbitals or slight distortion can give a site a gradient or an asymmetry that the structure's symmetry forbids.", "The remaining notes are on the crystal's structure and ground state.", "The gap in r²SCAN is typically 20 to 30% too narrow, by our tests.", "r²SCAN can choose the wrong magnetic order, or give one to a crystal that really has none."], "caution": "The crystal's structure or ground state is in some doubt; see the notes after the results.", "values": {"sites": {"Gd": {"isomer_shift_mm_per_s": 0.59, "quadrupole_coupling_mm_per_s": 5.0, "Vzz_1e21_V_per_m2": 11.4, "asymmetry": 0.59, "Vzz_axis": "at 87° to its shortest bond (to O)"}}}, "structure": {"cell": {"a": 8.782, "b": 6.007, "c": 16.628, "beta": 114.61}, "sites": [["Gd", "4e", 0.1444, 0.2174, 0.102], ["I", "4e", 0.0744, 0.1858, 0.3545], ["I", "4e", 0.3574, 0.6458, 0.5216], ["I", "4e", 0.4182, 0.5964, 0.8012], ["O", "4e", 0.0579, 0.0565, 0.6924], ["O", "4e", 0.0923, 0.6081, 0.6697], ["O", "4e", 0.112, 0.1144, 0.4669], ["O", "4e", 0.1307, 0.6165, 0.4896], ["O", "4e", 0.3409, 0.588, 0.8869], ["O", "4e", 0.3429, 0.1771, 0.2557], ["O", "4e", 0.3552, 0.0733, 0.9435], ["O", "4e", 0.3653, 0.0087, 0.6352], ["O", "4e", 0.3973, 0.027, 0.1186]], "relaxed_in": "r²SCAN", "starting_structure": "a calculated one from the Materials Project"}, "ground_state": {"method": "r²SCAN", "program": "dft", "energy_above_hull_meV_per_atom": 0, "magnetic_order": "ferromagnetic", "kind_of_order_is_decided_in_this_method": false}, "notes_on_the_results": {"notes": ["No hyperfine field is given, since in our tests at Eu and Gd its contact part was 3 to 8 times the whole measured field.", "The remaining notes are on the crystal's structure and ground state.", "The magnetic order is undecided, since the lowest states are too close to rank with confidence."]}, "run_times": {"this_property": ["r²SCAN single point with electric field gradients (52 atoms, 48 k-points, spin-polarised): 4.5 min on 16 vCPUs (Intel Xeon)."]}}